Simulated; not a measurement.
{"formula": "Al4TiO8", "space_group": "C2/m", "property": "point defect", "of": {"defect": "Al vacancy", "site": ["Al", "4i", 0.4631, 0, 0.2892]}, "method": {"name": "r²SCAN supercell at one k-point, searched from several starting structures in PBEsol, corrected for its size, and set against HSE06's band edges", "program": "VASP 6.6.1, with our DFT code for the band edges and the permittivity, and pydefect 0.10.1 for the correction", "known_error": "This sort of defect wasn't checked systematically, but donors' levels deeper than 0.1 eV were 0.4 eV from measured ones on average, and anion vacancies' 0.6 eV, and localised holes were up to 0.8 eV too deep; formation energies were 0.5 eV off for Schottky and Frenkel pairs, nearly all in halides, and a like calculation of neutral oxygen vacancies was 0.8 eV off."}, "notes": ["The remaining notes are on the crystal's structure and ground state.", "The gap in r²SCAN is typically 20 to 30% too narrow, by our tests."], "caution": "Some of these results are doubtful; see the notes after them.", "structure": {"cell": {"a": 11.724, "b": 2.935, "c": 9.248, "beta": 123.82}, "sites": [["Al", "4i", 0.238, 0, 0.6323], ["Al", "4i", 0.4631, 0, 0.2892], ["Ti", "2a", 0, 0, 0], ["O", "4i", 0.1047, 0, 0.6846], ["O", "4i", 0.1702, 0, 0.2259], ["O", "4i", 0.3564, 0, 0.5435], ["O", "4i", 0.439, 0, 0.0834]], "relaxed_in": "r²SCAN", "starting_structure": "a calculated one, made by putting other elements into a structure from the Materials Project or the Crystallography Open Database and relaxing it with the learned potential PET-OMat"}, "values": {"host_band_gap_eV": 4.17, "stable_charges": null, "transition_levels": [{"charges": "-1/-2", "above_valence_band_eV": null, "below_conduction_band_eV": null}, {"charges": "-2/-3", "above_valence_band_eV": 2.06, "below_conduction_band_eV": 2.11, "kind": "hole localised at the defect"}], "formation_energy_with_fermi_level_at_valence_band_top_eV": {"+3": 2.51, "-1": null, "-2": 7.79, "-3": 9.86}, "formation_energy_with_fermi_level_in_mid_gap_eV": 3.6, "growth_for_these_energies": {"favours_the_defect": "most", "chemical_potentials_from_elements_at_0_K_eV": {"Al": -6.62}, "in_equilibrium_with": ["the phases into which the crystal would decompose, in its place", "O₂ gas at 1000 K and 1 bar", "solid Al₂O₃ from the Materials Project"]}, "opposite_growth": {"chemical_potentials_from_elements_at_0_K_eV": {"Al": -2.27}, "in_equilibrium_with": ["the phases into which the crystal would decompose, in its place", "solid Al₂O₃ from the Materials Project", "solid TiO₂ from the Materials Project", "solid Ti₅O₉"], "adds_to_formation_energy_eV": 4.35}, "unpaired_electrons": {"-2": 1, "-3": 0}, "capture_of_a_carrier": {"charge_before": -2, "captures": "electron", "zero_phonon_line_eV": 2.11, "relaxation_energy_eV": 1.35, "mean_phonon_energy_meV": 77, "huang_rhys_factor": 17.5, "classical_barrier_to_nonradiative_capture_eV": 0.11, "emission_peak_if_radiative_eV": null, "emission_width_at_300_K_eV": null}}, "ground_state": {"method": "r²SCAN", "program": "our DFT code", "energy_above_hull_meV_per_atom": 21, "magnetic_order": "none"}, "notes_on_the_results": {"notes": ["Charges from +3 to −3 were calculated, in a supercell of 104 atoms whose images lie 11.0 Å apart. There, at one mean-value k-point, away from Γ, VASP relaxed 54 defect structures with PBEsol, and then, with r²SCAN, the best at each charge that the defect held. A relaxation stops, often at its first step in the second functional, once it is predicted to gain under 4 meV more in the first or 8 meV in the second, and that gain is counted. One that runs out of steps may have up to 50 meV left. The size correction (after Kumagai and Oba) uses a static permittivity of 8 to 43 by axis. Of two sites it is on the one that is lowest at a charge of −3, by 1.42 eV in PBEsol. Its other charges were started only there, and on another site its levels may differ.", "Aligned by the mean electrostatic potential, HSE06's valence-band top lies 0.84 eV below r²SCAN's, and its conduction-band bottom 0.45 eV above r²SCAN's, whose gap is 2.88 eV with the supercell's settings. Unless it is said below, a deep level stays put while those edges move, so its depth changes by that edge's shift.", "At the level (−2/−3) the hole is localised on a pair of O that were 2.59 Å apart. Its energy is taken from the orbital that it empties, in the distorted cell with that orbital filled, since r²SCAN would spread it out, and moves with the valence-band top from r²SCAN to HSE06.", "At a charge of −3, one Al atom nearby moves 1.7 Å, to lie between two empty sites, and then has 6 O at 1.92 Å. At a charge of +3, one O atom nearby moves 1.9 Å, into the empty site, and then has 2 O at 1.45 to 1.48 Å, and 5 atoms have between them formed 3 O–O bonds of 1.45 to 1.53 Å. At a charge of −2 the defect has the localised hole. It is shared by two O, which close from 2.59 to 2.30 Å and hold 46% of its orbital each.", "At a charge of +1 it or the atoms near it can rearrange, but the best such structure that was found misses being stable by 0.15 eV where it comes nearest: one O atom nearby moves 1.6 Å, into the empty site, and then has 2 O at 1.48 Å.", "These energies put the crystal 21 meV per atom above its competing phases of other formulas, which is within the functional's error, so it is taken as level with them, which narrows the chemical potentials' range or fixes them.", "At a charge of −2 the defect can capture an electron from the conduction-band bottom, which frees 2.11 eV. The atoms then move, by 1.5 amu^½ Å in mass-weighted distance, and give 1.35 eV to phonons, so the emission peaks at 0.76 eV. Of that relaxation, 0.40 eV is the correction for the cell's size, mostly for the ions' polarisation beyond it. The motion and its forces are only those within the cell. By the forces that set off that motion, the phonons' mean energy is 77 meV, and so the Huang–Rhys factor is 17. That makes the band 0.76 eV wide at half its height in the cold, and 0.80 eV at 300 K. The two states' parabolas cross 0.11 eV up, which is the classical barrier to capture without light. Any error in HSE06's gap passes into these energies. Stiff modes rule the phonons' mean energy, so the Huang–Rhys factor is a lower bound. By these energies so much of what the capture frees goes to phonons that it would hardly give light, so its peak and width are only for information. The electron is taken from its band's edge, though by this method it first traps itself in this crystal, by 0.65 eV, which would lower the zero-phonon line by as much. In our tests in GaN, this method's emission peaks were 0.15 to 0.9 eV too low.", "At a charge of −1 at least one starting structure didn't settle, or rearranged the whole cell, and is left out. At a charge of −1 or above, the vacancy's holes can bond the anions around it in many ways. So further starting structures brought those anions together, or moved one towards the empty site. The most promising new structures, if any, were also relaxed in r²SCAN, and count where it finds them clearly lower. A still lower one isn't ruled out.", "These further numbers aren't settled. A state at a charge of +2 isn't counted, since this method can't put a further, loosely held hole on the same footing as the trapped first one. If it is counted, then by r²SCAN's own states, at +3, +2, +1, 0, −1 and −3, without the trapped one, (+3/+2) lies 0.92 eV above the valence-band top, and (+2/−3) lies 1.29 eV above the valence-band top.", "By this method a hole also traps itself in the perfect crystal, by 1.10 eV, so no more than the rest of its depth binds it to the defect. Whether a charge more positive than −1 is stable isn't known, since that turns on an energy that this method can't give.", "These numbers aren't settled, and are only for information. The charges that came out stable are +3, −2 and −3. With the Fermi level at the valence-band top, the formation energy came out at 4.78 eV at a charge of +1, 6.46 eV at 0 and 7.54 eV or less at −1. A bound isn't a run's energy, but that of the next charge with a weakly bound carrier added. Counted from the valence-band top, the runs put the level (+3/−2) at 1.06 eV.", "O₂ is taken as no richer than at 1000 K and 1 bar, and all else is at 0 K. With the Fermi level less than 0.89 eV below the conduction-band bottom its energy is below zero, so it would form until it had pushed the Fermi level back.", "The size correction reaches 1.6 eV, so the energy at a charge of −3 is less sure. Only the nearest neighbours are listed, so longer bonds may be left out. In such a compound of Ti, HSE06's gap may be too wide as well as too narrow, and the levels' depths err with it. The edges' error also passes into the formation energies of charged states, and of those with a shallow or localised carrier."]}, "run_times": {"this_property": ["Our DFT code, r²SCAN single point (13 atoms, 80 k-points): 6 s on 4 vCPUs (Intel Xeon 6975P-C).", "Our DFT code, HSE06 single point with band energies (13 atoms, 108 k-points, bands at 3 k-points): 63 s on 16 vCPUs (AMD EPYC).", "Our DFT code, r²SCAN single point with band energies (13 atoms, 144 k-points, bands at 4 k-points): 9 s on 4 vCPUs (AMD EPYC).", "Our DFT code, r²SCAN DFPT Γ-point phonons, permittivity and Born charges with their ground state (13 atoms, 108 k-points, further k-points of its own for the field's response): 40 s on 4 vCPUs (Intel Xeon 6975P-C).", "pydefect, finite-size charge corrections, 63 runs: 2 to 9 s each on 4 vCPUs, summing to 3.4 min.", "Its runs, timed or not, include those on the perfect crystal, and any on an element, but not those behind its hull of competing phases."]}}